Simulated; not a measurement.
{"formula": "MnTaS4", "space_group": "P2/m", "property": "magnetocrystalline anisotropy and orbital moments", "method": {"name": "r²SCAN with spin–orbit coupling, in the projected form, by second variation, summed by tetrahedra", "program": "dft", "known_error": "On 20 ferromagnetic metals in our tests, given their measured structures and orders, it had the measured easy direction for 16 and the anisotropy constant within a factor of two for 10, but another order can reverse its sign. r²SCAN has no unique form for spins that can tilt. On 60 random magnets with small cells, in the DFT code but with smearing, older PAW data and coarser k-meshes, the spin–orbit part in its multicollinear form, which we trust less, differed from the projected form's by a median of 21%, and had the other sign for 6. In the projected form, second variation came within 10% of self-consistent runs for 56 of the 58 of those that had both."}, "notes": ["The anisotropy field is 2K/M, the magnetic hardness is √(K/μ₀M²), and the bound on the energy product is for a coercivity as large as that field.", "The anisotropy is for 0 K, and includes the dipolar energy. We haven't tested the orbital moments against measurements.", "An element's sites are numbered as they come in the structure.", "The remaining notes are on the crystal's structure and ground state.", "Without a U, r²SCAN+rVV10 can turn an insulating sulfide or selenide with moments into a metal, as r²SCAN did GaV₄S₈ in our tests, though most such metals had no gap in HSE06 either.", "r²SCAN+rVV10 can give a metal moments that are too large, or that the real one lacks, and can choose the wrong order."], "caution": "Some of these results are doubtful; see the notes after them.", "values": {"anisotropy_constant_MJ_per_m3": 0.061, "anisotropy_energy_meV_per_magnetic_atom": 0.046, "easy_axis": "[1 0 −0.06]", "hard_axis": "b", "direction_is_clear_of_the_k_point_error": true, "anisotropy_field_T": 0.41, "magnetic_hardness_parameter": 0.74, "bound_on_the_energy_product_kJ_per_m3": 28, "spin_magnetisation_T": 0.37, "orbital_moments_μB": {"spins along [1 0 −0.06]": {"Mn": -0.003, "Ta": -0.017}, "spins along [0.38 0 1]": {"Mn": 0.003, "Ta": -0.02}}}, "structure": {"cell": {"a": 5.931, "b": 3.449, "c": 6.177, "beta": 108.23}, "sites": [["Mn", "1a", 0, 0, 0], ["Ta", "1e", 0.5, 0.5, 0], ["S", "2m", 0.2462, 0, 0.7577], ["S", "2n", 0.2453, 0.5, 0.237]], "relaxed_in": "r²SCAN+rVV10", "starting_structure": "a calculated one from the Alexandria database"}, "ground_state": {"method": "r²SCAN+rVV10", "program": "dft", "energy_above_hull_meV_per_atom": 31, "magnetic_order": "ferromagnetic"}, "notes_on_the_results": {"notes": ["Spin–orbit coupling is added to the collinear state by second variation. In r²SCAN the spin moments within atomic spheres are Mn 3.53, Ta 0.14, S1 −0.04, S2 −0.04 μB.", "The easiest direction is [1 0 −0.06]. Spins along [0.38 0 1] cost 0.046 meV per magnetic atom more, and along b, the hardest, 0.094. The barrier between the first two is K = 0.061 MJ/m³, to within about 0.017 from the k-points and how they are summed.", "In meV per magnetic atom, the energy along [0.38 0 1] less that along [1 0 −0.06] is made of +0.0209 from spin–orbit coupling in second variation with smearing, +0.0148 from removing the smearing and +0.0100 from the dipolar fields between the atoms (without a sample's shape). Half the change in each element's spin–orbit energy is Mn +0.0869, Ta −0.0362, S −0.0439. That splits what two elements cause together equally between them, and would add up to the first part if second order were exact. The shares leave out what removing the smearing adds, so they are at best a rough guide to which element causes the anisotropy.", "Orbital moments are means over a site's atoms, projected on orthogonalised (Löwdin) atomic orbitals, in second variation, and positive where parallel to the atom's spin.", "The elements' parts nearly cancel, so second variation may be far off a self-consistent result.", "The dipolar part is summed over the spin density of the run without spin–orbit coupling. It leaves out each atom's field on itself, taking an atom to be all the points that lie nearest to it. With touching spheres as the atoms, it would be +0.0092 meV per magnetic atom, in place of +0.0100.", "In its projected form, r²SCAN sees the spin density only along the direction that is being tested, so a tilt of the spins away from that direction has no exchange field.", "The finest k-mesh has 3,024 points. The directions' energies are summed on it by tetrahedra, which have no smearing but converge more slowly with the k-mesh. The density, the spin and orbital moments and the elements' shares have a Gaussian smearing of 0.1 eV. The PAW data and the cutoff, of 528 eV, are the defaults of the DFT code."]}, "run_times": {"this_property": ["r²SCAN single point (6 atoms, 378 k-points, spin-polarised): 26 s on 4 vCPUs (Intel Xeon).", "NumPy and SciPy, dipolar sum over the spin density: 3 s on 4 vCPUs (Intel Xeon).", "r²SCAN single point with force-theorem magnetic anisotropy, continued from the converged state (6 atoms, 378 k-points, 3,024-point k-mesh for the non-self-consistent bands, spin-polarised): 4.3 min on 4 vCPUs (Intel Xeon).", "Together these used 19 vCPU-minutes."]}}